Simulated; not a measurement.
{"series": "A free film of wurtzite (P6₃mc) AlN with (10-10) faces, at its crystal's own lattice, bare", "what_changes": "the thickness", "about": "These values are gathered from the members' own records, and the series may have further members that aren't given here. A pair of members is compared in the methods that have both. The methods disagree on it if two put it in opposite orders, each by more than any stated margin, and it's otherwise too close to tell if one is within that margin. Signs are counted likewise. A percentage is null where the mean size is within the margin. Agreement between methods doesn't show that they're right.", "quantities": [{"quantity": "the mean surface energy of its two faces, in J/m²", "methods_and_checks": ["Single points, in VASP unless another code is named, on r²SCAN+rVV10 structures that the learned potential PET-MAD searched, at 0 K with static nuclei. One-shot HSE06 is HSE06's energy and levels on r²SCAN+rVV10's orbitals, without self-consistency. r²SCAN+rVV10's bare surface energies, as means over Wulff shapes, against 17 measured on oxides, nearly all by calorimetry on powders: 28% off on average (our mark is 25%), and 7 are too large in size; the changes between them are 79% off (mark 50%), and 37 of 49 go the right way. This missed our marks. The measurements disagree too: monoclinic ZrO2 has 3.45 J/m² by its heat of solution (Radha et al., 2009), and 1.93 by that of adsorbing water (Drazin and Castro, 2015). r²SCAN+rVV10's shifts of the outer atoms, against 18 from diffraction on TiO2, Al2O3, MgO and ZnO: 64% off on average (our mark is 40%), and 12 are too large in size; 16 of 18 have the right sign. This missed our marks. A search with twice the effort, from another seed, found a lower form, by over 0.02 J/m², in 0 of 40 bare films that keep their phase. The largest gain was 0.00 J/m², or 0% of their mean surface energy. The records give the forms so found, but a film with no such start may have missed as much."], "members": [{"member": "2 layers", "note": "A film that we count as having left this phase is 0.15 J/m² lower in r²SCAN+rVV10. Any faces with which it leaves its phase are passed over, so its faces needn't be those that it has at other thicknesses. Its polar shift is only rough, and can be off by up to 40% of the crystal's. It's taken from its middle cations' bonded anions alone, as the film is too thin or too rearranged for their whole cages.", "r²SCAN+rVV10": 2.467, "r²SCAN": 2.285, "PBEsol": 2.21, "LDA": 2.313, "one-shot HSE06": 2.195, "HSE06": 2.19}, {"member": "3 layers", "note": "A film that we count as having left this phase is 0.06 J/m² lower in r²SCAN+rVV10.", "r²SCAN+rVV10": 2.613, "r²SCAN": 2.424, "PBEsol": 2.333, "LDA": 2.441, "one-shot HSE06": 2.339, "HSE06": 2.333, "PBEsol in Quantum ESPRESSO": 2.368}, {"member": "4 layers", "r²SCAN+rVV10": 2.638, "r²SCAN": 2.445, "PBEsol": 2.352, "LDA": 2.461, "one-shot HSE06": 2.362, "HSE06": 2.356}, {"member": "5 layers", "r²SCAN+rVV10": 2.64, "r²SCAN": 2.438, "PBEsol": 2.394, "LDA": 2.48, "one-shot HSE06": 2.354, "HSE06": 2.348}, {"member": "6 layers", "r²SCAN+rVV10": 2.643, "r²SCAN": 2.448, "PBEsol": 2.355, "LDA": 2.464, "one-shot HSE06": 2.365, "HSE06": 2.359}, {"member": "7 layers", "r²SCAN+rVV10": 2.643, "r²SCAN": 2.448, "PBEsol": 2.354, "LDA": 2.464, "one-shot HSE06": 2.365}, {"member": "8 layers", "r²SCAN+rVV10": 2.643, "r²SCAN": 2.448, "PBEsol": 2.354, "LDA": 2.464, "one-shot HSE06": 2.365}], "agreement": {"margin": 0.02, "all methods": {"on_each_member's_sign": {"agree": 7, "disagree": 0}, "on_each_pair's_order": {"agree": 9, "disagree": 0, "too_close_to_tell": 12}}, "r²SCAN against r²SCAN+rVV10": {"on_each_member's_sign": {"agree": 7, "disagree": 0}, "on_each_pair's_order": {"agree": 10, "disagree": 0, "too_close_to_tell": 11}, "mean_difference": -0.193, "mean_absolute_difference_as_percent_of_the_mean_size": 7.4, "mean_absolute_difference_in_changes_between_members_as_percent_of_their_mean_size": 12.5}, "PBEsol against r²SCAN+rVV10": {"on_each_member's_sign": {"agree": 7, "disagree": 0}, "on_each_pair's_order": {"agree": 10, "disagree": 0, "too_close_to_tell": 11}, "mean_difference": -0.276, "mean_absolute_difference_as_percent_of_the_mean_size": 10.6, "mean_absolute_difference_in_changes_between_members_as_percent_of_their_mean_size": 33.9}, "LDA against r²SCAN+rVV10": {"on_each_member's_sign": {"agree": 7, "disagree": 0}, "on_each_pair's_order": {"agree": 10, "disagree": 0, "too_close_to_tell": 11}, "mean_difference": -0.171, "mean_absolute_difference_as_percent_of_the_mean_size": 6.6, "mean_absolute_difference_in_changes_between_members_as_percent_of_their_mean_size": 20.2}, "one-shot HSE06 against r²SCAN+rVV10": {"on_each_member's_sign": {"agree": 7, "disagree": 0}, "on_each_pair's_order": {"agree": 10, "disagree": 0, "too_close_to_tell": 11}, "mean_difference": -0.277, "mean_absolute_difference_as_percent_of_the_mean_size": 10.6, "mean_absolute_difference_in_changes_between_members_as_percent_of_their_mean_size": 8.8}, "HSE06 against r²SCAN+rVV10": {"on_each_member's_sign": {"agree": 5, "disagree": 0}, "on_each_pair's_order": {"agree": 6, "disagree": 0, "too_close_to_tell": 4}, "mean_difference": -0.283, "mean_absolute_difference_as_percent_of_the_mean_size": 10.9, "mean_absolute_difference_in_changes_between_members_as_percent_of_their_mean_size": 9.0}}}, {"quantity": "the film's energy over the compound's usual crystal, in meV per cation", "methods_and_checks": ["Single points, in VASP unless another code is named, on r²SCAN+rVV10 structures that the learned potential PET-MAD searched, at 0 K with static nuclei. One-shot HSE06 is HSE06's energy and levels on r²SCAN+rVV10's orbitals, without self-consistency. r²SCAN+rVV10's bare surface energies, as means over Wulff shapes, against 17 measured on oxides, nearly all by calorimetry on powders: 28% off on average (our mark is 25%), and 7 are too large in size; the changes between them are 79% off (mark 50%), and 37 of 49 go the right way. This missed our marks. The measurements disagree too: monoclinic ZrO2 has 3.45 J/m² by its heat of solution (Radha et al., 2009), and 1.93 by that of adsorbing water (Drazin and Castro, 2015). r²SCAN+rVV10's shifts of the outer atoms, against 18 from diffraction on TiO2, Al2O3, MgO and ZnO: 64% off on average (our mark is 40%), and 12 are too large in size; 16 of 18 have the right sign. This missed our marks. A search with twice the effort, from another seed, found a lower form, by over 0.02 J/m², in 0 of 40 bare films that keep their phase. The largest gain was 0.00 J/m², or 0% of their mean surface energy. The records give the forms so found, but a film with no such start may have missed as much."], "members": [{"member": "2 layers", "note": "A film that we count as having left this phase is 0.15 J/m² lower in r²SCAN+rVV10. Any faces with which it leaves its phase are passed over, so its faces needn't be those that it has at other thicknesses. Its polar shift is only rough, and can be off by up to 40% of the crystal's. It's taken from its middle cations' bonded anions alone, as the film is too thin or too rearranged for their whole cages.", "r²SCAN+rVV10": 1186.8, "r²SCAN": 1099.3, "PBEsol": 1062.9, "LDA": 1112.5, "one-shot HSE06": 1056.0, "HSE06": 1053.3}, {"member": "3 layers", "note": "A film that we count as having left this phase is 0.06 J/m² lower in r²SCAN+rVV10.", "r²SCAN+rVV10": 837.9, "r²SCAN": 777.2, "PBEsol": 748.1, "LDA": 782.7, "one-shot HSE06": 750.1, "HSE06": 748.2}, {"member": "4 layers", "r²SCAN+rVV10": 634.4, "r²SCAN": 588.1, "PBEsol": 565.7, "LDA": 591.9, "one-shot HSE06": 568.0, "HSE06": 566.6}, {"member": "5 layers", "r²SCAN+rVV10": 508.0, "r²SCAN": 469.2, "PBEsol": 460.6, "LDA": 477.2, "one-shot HSE06": 452.9, "HSE06": 451.9}, {"member": "6 layers", "r²SCAN+rVV10": 423.8, "r²SCAN": 392.6, "PBEsol": 377.6, "LDA": 395.1, "one-shot HSE06": 379.2, "HSE06": 378.3}, {"member": "7 layers", "r²SCAN+rVV10": 363.3, "r²SCAN": 336.4, "PBEsol": 323.6, "LDA": 338.7, "one-shot HSE06": 325.0}, {"member": "8 layers", "r²SCAN+rVV10": 317.9, "r²SCAN": 294.3, "PBEsol": 283.1, "LDA": 296.3, "one-shot HSE06": 284.4}], "agreement": {"margin": 3.0, "all methods": {"on_each_member's_sign": {"agree": 7, "disagree": 0}, "on_each_pair's_order": {"agree": 21, "disagree": 0}}, "r²SCAN against r²SCAN+rVV10": {"on_each_member's_sign": {"agree": 7, "disagree": 0}, "on_each_pair's_order": {"agree": 21, "disagree": 0}, "mean_difference": -45.0, "mean_absolute_difference_as_percent_of_the_mean_size": 7.4, "mean_absolute_difference_in_changes_between_members_as_percent_of_their_mean_size": 7.3}, "PBEsol against r²SCAN+rVV10": {"on_each_member's_sign": {"agree": 7, "disagree": 0}, "on_each_pair's_order": {"agree": 21, "disagree": 0}, "mean_difference": -64.4, "mean_absolute_difference_as_percent_of_the_mean_size": 10.5, "mean_absolute_difference_in_changes_between_members_as_percent_of_their_mean_size": 10.4}, "LDA against r²SCAN+rVV10": {"on_each_member's_sign": {"agree": 7, "disagree": 0}, "on_each_pair's_order": {"agree": 21, "disagree": 0}, "mean_difference": -39.7, "mean_absolute_difference_as_percent_of_the_mean_size": 6.5, "mean_absolute_difference_in_changes_between_members_as_percent_of_their_mean_size": 6.2}, "one-shot HSE06 against r²SCAN+rVV10": {"on_each_member's_sign": {"agree": 7, "disagree": 0}, "on_each_pair's_order": {"agree": 21, "disagree": 0}, "mean_difference": -65.2, "mean_absolute_difference_as_percent_of_the_mean_size": 10.7, "mean_absolute_difference_in_changes_between_members_as_percent_of_their_mean_size": 11.0}, "HSE06 against r²SCAN+rVV10": {"on_each_member's_sign": {"agree": 5, "disagree": 0}, "on_each_pair's_order": {"agree": 10, "disagree": 0}, "mean_difference": -78.5, "mean_absolute_difference_as_percent_of_the_mean_size": 10.9, "mean_absolute_difference_in_changes_between_members_as_percent_of_their_mean_size": 11.3}}}, {"quantity": "the film's gap, in eV", "methods_and_checks": ["Single points, in VASP unless another code is named, on r²SCAN+rVV10 structures that the learned potential PET-MAD searched, at 0 K with static nuclei. One-shot HSE06 is HSE06's energy and levels on r²SCAN+rVV10's orbitals, without self-consistency. The crystals' ionisation energies in HSE06, one-shot or self-consistent, against 9 from photoemission on oxides and GaN: 7% off on average (our mark is 10%), and 3 are too large in size; the changes between them are 71% off (mark 50%), and 24 of 27 go the right way. This missed our marks. A search with twice the effort, from another seed, found a lower form, by over 0.02 J/m², in 0 of 40 bare films that keep their phase. The largest gain was 0.00 J/m², or 0% of their mean surface energy. The records give the forms so found, but a film with no such start may have missed as much. One-shot gaps are wider than self-consistent ones by 10% in TiO2, 32% in CeO2, and within 5% of them in our other compounds that had both."], "members": [{"member": "2 layers", "note": "A film that we count as having left this phase is 0.15 J/m² lower in r²SCAN+rVV10. Any faces with which it leaves its phase are passed over, so its faces needn't be those that it has at other thicknesses. Its polar shift is only rough, and can be off by up to 40% of the crystal's. It's taken from its middle cations' bonded anions alone, as the film is too thin or too rearranged for their whole cages.", "r²SCAN+rVV10": 3.05, "one-shot HSE06": 3.77, "HSE06": 3.77}, {"member": "3 layers", "note": "A film that we count as having left this phase is 0.06 J/m² lower in r²SCAN+rVV10.", "r²SCAN+rVV10": 3.06, "one-shot HSE06": 3.82, "HSE06": 3.81}, {"member": "4 layers", "r²SCAN+rVV10": 3.12, "one-shot HSE06": 3.89, "HSE06": 3.88}, {"member": "5 layers", "r²SCAN+rVV10": 3.58, "one-shot HSE06": 4.31, "HSE06": 4.31}, {"member": "6 layers", "r²SCAN+rVV10": 3.21, "one-shot HSE06": 3.97, "HSE06": 3.97}, {"member": "7 layers", "r²SCAN+rVV10": 3.22, "one-shot HSE06": 3.99}, {"member": "8 layers", "r²SCAN+rVV10": 3.23, "one-shot HSE06": 4.0}], "agreement": {"margin": 0.05, "all methods": {"on_each_member's_sign": {"agree": 7, "disagree": 0}, "on_each_pair's_order": {"agree": 17, "disagree": 0, "too_close_to_tell": 4}}, "one-shot HSE06 against r²SCAN+rVV10": {"on_each_member's_sign": {"agree": 7, "disagree": 0}, "on_each_pair's_order": {"agree": 17, "disagree": 0, "too_close_to_tell": 4}, "mean_difference": 0.754, "mean_absolute_difference_as_percent_of_the_mean_size": 23.5, "mean_absolute_difference_in_changes_between_members_as_percent_of_their_mean_size": 11.8}, "HSE06 against r²SCAN+rVV10": {"on_each_member's_sign": {"agree": 5, "disagree": 0}, "on_each_pair's_order": {"agree": 9, "disagree": 0, "too_close_to_tell": 1}, "mean_difference": 0.744, "mean_absolute_difference_as_percent_of_the_mean_size": 23.2, "mean_absolute_difference_in_changes_between_members_as_percent_of_their_mean_size": 9.1}}}, {"quantity": "the crystal's ionisation energy through the film's faces, as their mean, in eV", "methods_and_checks": ["Single points, in VASP unless another code is named, on r²SCAN+rVV10 structures that the learned potential PET-MAD searched, at 0 K with static nuclei. One-shot HSE06 is HSE06's energy and levels on r²SCAN+rVV10's orbitals, without self-consistency. The crystals' ionisation energies in HSE06, one-shot or self-consistent, against 9 from photoemission on oxides and GaN: 7% off on average (our mark is 10%), and 3 are too large in size; the changes between them are 71% off (mark 50%), and 24 of 27 go the right way. This missed our marks. A search with twice the effort, from another seed, found a lower form, by over 0.02 J/m², in 0 of 40 bare films that keep their phase. The largest gain was 0.00 J/m², or 0% of their mean surface energy. The records give the forms so found, but a film with no such start may have missed as much. One-shot gaps are wider than self-consistent ones by 10% in TiO2, 32% in CeO2, and within 5% of them in our other compounds that had both."], "members": [{"member": "2 layers", "note": "A film that we count as having left this phase is 0.15 J/m² lower in r²SCAN+rVV10. Any faces with which it leaves its phase are passed over, so its faces needn't be those that it has at other thicknesses. Its polar shift is only rough, and can be off by up to 40% of the crystal's. It's taken from its middle cations' bonded anions alone, as the film is too thin or too rearranged for their whole cages.", "r²SCAN+rVV10": 6.22, "one-shot HSE06": 6.78, "HSE06": 6.69}, {"member": "3 layers", "note": "A film that we count as having left this phase is 0.06 J/m² lower in r²SCAN+rVV10.", "r²SCAN+rVV10": 6.33, "one-shot HSE06": 6.89, "HSE06": 6.75}, {"member": "4 layers", "r²SCAN+rVV10": 6.29, "one-shot HSE06": 6.85, "HSE06": 6.71}, {"member": "5 layers", "r²SCAN+rVV10": 6.4, "one-shot HSE06": 6.97, "HSE06": 6.85}, {"member": "6 layers", "r²SCAN+rVV10": 6.25, "one-shot HSE06": 6.81, "HSE06": 6.68}, {"member": "7 layers", "r²SCAN+rVV10": 6.25, "one-shot HSE06": 6.81}, {"member": "8 layers", "r²SCAN+rVV10": 6.25, "one-shot HSE06": 6.81}], "agreement": {"margin": 0.05, "all methods": {"on_each_member's_sign": {"agree": 7, "disagree": 0}, "on_each_pair's_order": {"agree": 10, "disagree": 0, "too_close_to_tell": 11}}, "one-shot HSE06 against r²SCAN+rVV10": {"on_each_member's_sign": {"agree": 7, "disagree": 0}, "on_each_pair's_order": {"agree": 11, "disagree": 0, "too_close_to_tell": 10}, "mean_difference": 0.561, "mean_absolute_difference_as_percent_of_the_mean_size": 8.9, "mean_absolute_difference_in_changes_between_members_as_percent_of_their_mean_size": 4.1}, "HSE06 against r²SCAN+rVV10": {"on_each_member's_sign": {"agree": 5, "disagree": 0}, "on_each_pair's_order": {"agree": 6, "disagree": 0, "too_close_to_tell": 4}, "mean_difference": 0.438, "mean_absolute_difference_as_percent_of_the_mean_size": 7.0, "mean_absolute_difference_in_changes_between_members_as_percent_of_their_mean_size": 29.5}}}, {"quantity": "the mean surface stress, in N/m", "methods_and_checks": ["Single points, in VASP unless another code is named, on r²SCAN+rVV10 structures that the learned potential PET-MAD searched, at 0 K with static nuclei. One-shot HSE06 is HSE06's energy and levels on r²SCAN+rVV10's orbitals, without self-consistency. It hasn't been checked against measurements. A search with twice the effort, from another seed, found a lower form, by over 0.02 J/m², in 0 of 40 bare films that keep their phase. The largest gain was 0.00 J/m², or 0% of their mean surface energy. The records give the forms so found, but a film with no such start may have missed as much."], "members": [{"member": "2 layers", "note": "A film that we count as having left this phase is 0.15 J/m² lower in r²SCAN+rVV10. Any faces with which it leaves its phase are passed over, so its faces needn't be those that it has at other thicknesses. Its polar shift is only rough, and can be off by up to 40% of the crystal's. It's taken from its middle cations' bonded anions alone, as the film is too thin or too rearranged for their whole cages.", "r²SCAN+rVV10": -2.65}, {"member": "3 layers", "note": "A film that we count as having left this phase is 0.06 J/m² lower in r²SCAN+rVV10.", "r²SCAN+rVV10": -2.06}, {"member": "4 layers", "r²SCAN+rVV10": -1.93}, {"member": "5 layers", "r²SCAN+rVV10": -4.79}, {"member": "6 layers", "r²SCAN+rVV10": -1.89}, {"member": "7 layers", "r²SCAN+rVV10": -1.89}, {"member": "8 layers", "r²SCAN+rVV10": -1.88}]}, {"quantity": "the polar shift in the film's middle, as a percentage of the crystal's", "methods_and_checks": ["Single points, in VASP unless another code is named, on r²SCAN+rVV10 structures that the learned potential PET-MAD searched, at 0 K with static nuclei. One-shot HSE06 is HSE06's energy and levels on r²SCAN+rVV10's orbitals, without self-consistency. It hasn't been checked against measurements. A search with twice the effort, from another seed, found a lower form, by over 0.02 J/m², in 0 of 40 bare films that keep their phase. The largest gain was 0.00 J/m², or 0% of their mean surface energy. The records give the forms so found, but a film with no such start may have missed as much."], "members": [{"member": "2 layers", "note": "A film that we count as having left this phase is 0.15 J/m² lower in r²SCAN+rVV10. Any faces with which it leaves its phase are passed over, so its faces needn't be those that it has at other thicknesses. Its polar shift is only rough, and can be off by up to 40% of the crystal's. It's taken from its middle cations' bonded anions alone, as the film is too thin or too rearranged for their whole cages."}, {"member": "3 layers", "note": "A film that we count as having left this phase is 0.06 J/m² lower in r²SCAN+rVV10.", "r²SCAN+rVV10": 102.0}, {"member": "4 layers", "r²SCAN+rVV10": 101.0}, {"member": "5 layers", "r²SCAN+rVV10": 101.0}, {"member": "6 layers", "r²SCAN+rVV10": 100.0}, {"member": "7 layers", "r²SCAN+rVV10": 100.0}, {"member": "8 layers", "r²SCAN+rVV10": 100.0}]}]}